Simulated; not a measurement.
{"formula": "Sr2C3", "space_group": "Fdd2", "property": "second-order optical susceptibility", "method": {"name": "r²SCAN perturbation theory to third order, for the electrons at low frequency with the ions held", "program": "The DFT code, with our own scripts for the figures over directions", "known_error": "In our tests on CdTe, ZnGeP₂, GaAs and ZnO, whose gaps in r²SCAN are under 1.5 eV, the largest entries were 1.2, 1.2, 1.35 and 3.2 times those measured with infrared light (ZnO's by Zu et al., arXiv:2304.14532), and a smaller entry was far rougher."}, "notes": ["The response has local fields but no excitons, and keeps r²SCAN's own gap, which is about 1.5 eV on its k-mesh, though a mesh can miss the band edges.", "d is half of χ⁽²⁾, in Voigt's notation with x, y and z along a, b and c. Symmetry, and Kleinman's at low frequency, gives the entries that aren't listed, and all change sign in the inverted crystal.", "A powder's d is Kurtz and Perry's root mean square over orientations, which ignores phase matching. The largest d is a size, without its sign.", "Miller's ratio is the powder's d over the cube of the mean linear susceptibility.", "The remaining notes are on the crystal's structure and ground state.", "The gap in r²SCAN is typically 20 to 30% too narrow, by our tests."], "caution": "The crystal's structure or ground state is in some doubt; see the notes after the results.", "structure": {"cell": {"a": 10.447, "b": 17.592, "c": 4.109}, "sites": [["Sr", "16b", 0.1092, 0.1886, 0], ["C", "8a", 0, 0, 0.2448], ["C", "16b", 0.1037, 0.0438, 0.2431]], "relaxed_in": "r²SCAN", "starting_structure": "a guess, made by putting other elements into another crystal's structure, and relaxing or resizing it with learned potentials"}, "values": {"powder_d_pm_per_V": 18.5, "largest_d_with_pump_and_harmonic_polarised_alike_pm_per_V": 28.7, "light_polarised_for_that_d": "at θ = 46° from z and φ = 90° from x", "d_pm_per_V": {"d32": -20.8, "d33": -18.8, "d31": -6.22}, "refractive_indices_for_light_polarised": {"along a": 2.731, "along b": 2.446, "along c": 2.215}, "miller_ratio_pm_per_V": 0.138}, "ground_state": {"method": "r²SCAN", "program": "dft", "energy_above_hull_meV_per_atom": 22, "magnetic_order": "none"}, "notes_on_the_results": {"notes": ["The remaining notes are on the crystal's structure and ground state.", "In a separate calculation of its elastic constants at 0 K, a strain lowered the structure's energy, so it came out mechanically unstable. These values are for it undistorted.", "The crystal lies 22 meV per atom above another structure of this formula, one from our own calculations in space group C2/m."]}, "run_times": {"this_property": ["r²SCAN DFPT Raman tensors and χ⁽²⁾ with their ground state (10 atoms, 81 k-points, further k-points of its own for the field's response): 49 s on 16 vCPUs (AMD EPYC)."]}}